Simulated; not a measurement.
{"film": "Mo", "face": "Mo(110)", "precursor": "MoBr4", "co_reactants": ["CH3OH"], "about": "A calculated cycle of thermal atomic layer deposition (ALD), in growth on one face of the film itself, so it says nothing of nucleation on another material. Its values are calculated, and use a measurement only where they say so. The precursor and the process may never have been tried, and volatility wasn't calculated. * marks an adsorbed species, (g) a gas and (s) a solid. Formulas show which atoms are joined, and no multiple bonds.", "caveat": "In rev-vdW-DF2's tests of this slab with Cl, CO and an adatom, a finer k-mesh than the energies' moved an energy of adsorption by up to 0.03 eV (1.5%), a wider cell (where the site was the same) by 0.02 eV (0.8%), and more held layers by 0.02 eV (0.9%), where the percentages are of those energies' mean size.", "series": ["Thermal ALD on Mo(110) with CH3OH, in which the metal's precursor changes", "Thermal ALD on Mo(110) from MoBr4, in which the co-reactant changes", "Thermal ALD from MoBr4 and CH3OH, in which the film or its face changes"], "conditions": "MoBr4 at 10 Pa for 2 s, then CH3OH at 100 Pa for 10 s, each followed by 5 s in vacuum.", "method": {"slab": "The slab was cut from the crystal at rev-vdW-DF2's lattice (a = 3.149 Å), and is 6.7 Å thick, with its lowest 50% of atoms held.", "dft": "Plane-wave PAW DFT in our DFT code. Each adsorbed fragment and each step was calculated alone on a slab about 11 to 14 Å wide. Learned potentials proposed poses and paths, and rev-vdW-DF2 gave the structures and the adsorbates' harmonic vibrations. r²SCAN+rVV10, optB88-vdW and RPBE are single points on those. optB88-vdW is close kin to rev-vdW-DF2, so their agreement shows little. RPBE has no dispersion, and can leave a molecule unbound on those structures, which acts as a false barrier to its landing, so its kinetics means little for bulky precursors.", "network": "The steps were listed by rule: the loss of each ligand, the scissions of small fragments, chosen transfers of H and of ligands, and the ways to volatile products. A step outside that list may be faster. A metal complex or silane that any of our cycles doses is taken only in the pose in which it lands, even where a step makes it on the face. Some have a form that is lower by 0.2 to about 2 eV, so such a step can be far too slow. No step here joins C* to C2*, which can matter. ", "rates": "Harmonic transition-state theory, on the adsorbates' own modes less a saddle's lowest, with those under 50 cm⁻¹ raised to that, and ideal gases with their full entropy. There's no tunnelling, and equivalent paths count once. Diffusion and a molecule's landing in its adsorbed state are assumed to have no barrier. An atom joins or leaves a solid, with no barrier, as a bare adatom. On a flat face a lone one usually lies well above the solid, so the last ligand may leave more easily at a real step or island. A metal atom can also do so with one of the face's O, as at a kink, and in a further run with one halogen. Either can give etching, which may or may not be real. Where DFT's layers of a compound film's own elements, or of Al or Zn, gather into islands, atoms also pass straight between those and the solids, which can speed etching as well as growth, though a step's values are a lone adatom's. Other atoms first have to leave theirs.", "simulation": "Our own mean-field rate equations, with 15 sites a nm² and nothing fitted to measurements, ran from the clean face for up to 100 cycles. Residues can go on building up for thousands, so even a growth that isn't marked as still changing may later fall, or stop. By-products never return, one with a metal, Si or B but no C or H leaves no faster than its vapour pressure in that functional allows (where it isn't also a reactant, and the calculated solids and 100 Pa of O2 can make it up; RPBE's is often many powers of ten above the others', and can give false etching), and the face keeps its structure. In a cycle, residues stay on top and block the face, and a solid that their chemical potentials favour is only noted. The precursor was also run by itself, on the steps that all its cycles on this face share, and once more with its metal's carbides, nitrides, oxides and phosphides free to grow and one atomic layer of the film within reach. Any carbon of its own can also become graphite, with no barrier, in a third such run, and in no other. In those three its own O, and its N except on a nitride, are crowded as its other fragments are. No other solid has a surface of its own, so the model can miss the growth of an oxide that ends a real window. The cycles ended sooner only where they repeated exactly, or were very slow to integrate. Any others are marked as still changing if their deposit varied by over 5% plus 0.005 atoms a nm² in the last 30, unless they swing. A swing's mean can depend on the time steps. Bare foreign adatoms that are under 1e-20 a site name no solid, unless the face also holds islands of them, or bare carbon chains.", "crowding": "A fragment's binding weakens as in DFT's layers of it, or of one with the same two or more atoms other than H, and steeply beyond the densest, which a small cell can make too sharp for a large ligand. Any other, and NH3, is raised by the layer's spreading pressure times its van der Waals footprint, and if it's volatile by at most its binding. Any attraction in DFT's layers is left out, unless single atoms gather into islands. A gas with a calculated vapour pressure counts as volatile above 1e-4 Pa, a sharp switch that can itself start or stop the growth. Only this cycle's own layers lend their curves, so another cycle on this face may crowd the same fragment differently. A molecule that may lie on top of the layer takes almost no room, so one that evaporates slowly can pile up past a layer. A metal complex's saddle is raised as its reactants are, and any other by the mean of its two sides. There are no hydrogen bonds between unlike species, so NH3 and H2O are hindered too much. In 5678 of our rev-vdW-DF2 calculations of a fragment or a saddle in a layer of another, made after this rule was chosen, the mean rise was 0.52 eV, and 0.80 eV by this rule, whose mean error was 0.50 eV (77% of the rises' mean size). 40% of those layers were of O, CO, Cl or F, and 75% on pure metals. A full layer can jam, since a step's products need their whole size in it, which can give a false lack of growth. Growth can be very sensitive to those sizes: making one residue 7% smaller cut one cycle's a hundredfold, and giving fragments that differ only in H their own sizes, in place of one, moved some onsets by over 200 K, in several functionals alike. The model also assumes that H crowds only H, that bare metal atoms crowd only each other, that a co-reactant's own O, N, halogen, Si, B, Al or Zn species crowd only each other (but for O beside a halide or oxide precursor), and that all the rest crowd each other. In DFT's layers those groups do crowd each other. The assumption stands in for a real layer's defects and for reactions on top of it, so the groups' amounts can add up to more than a real face holds. One further run has a single group."}, "checks_against_measurements": ["This model missed our pass mark against published processes (70% of each outcome right, and temperatures within 50 K, better than guessing their median and 75% in order). So did an earlier version, whose cases guided its changes. It ran at its own doses, on flat faces, and is fitted to no case, but wasn't built blind to any. Growth counted, self-limited or not, at any temperature that the paper tried, unless one foreign solid stayed favoured. The figures are rev-vdW-DF2's. Its new cases are too few for a pass. Of 6 processes that grew the metal, it grew it in 3, but all of those are just old cases with one more dose. In 6 that grew an oxide or a nitride, it grew no metal, but nothing else either. For 7 precursors, its temperatures of decomposition were a mean 219 K from the published ones (42% of the absolute temperature; +162 K with its sign), or 120 K (23%; +40 K) if their carbon can become graphite, against 85 K for guessing their median. Many of the published ones are only upper bounds, and one is disputed. On the old cases, which are no test of the changes, it grew the metal in 19 of the 24 that did (RPBE in 4, and rev-vdW-DF2 in 2 if every adsorbate crowds every other), and wrongly in 3 of the 11 that didn't. It was off by 78 K (16%; +58 K) in 18 lowest reported temperatures of growth, against 47 K for guessing, and by 267 K (50%; +255 K) in 8 of decomposition, or 126 K (24%; +37 K) with graphite, against 86 K. Temperatures outside 50 to 650 °C count as those ends, and without graphite 9 of the 15 precursors didn't decompose below 650 °C. Most of the processes that grew the metal burn the ligands of Ru, Rh or Ir, and none confirms the model's growth from a chloride, or of a silicide or an aluminide.", "Against the tabulated enthalpies of 26 whole reactions of 12 precursors (halides, carbonyls and RuO₄), for each molecule of precursor, the mean absolute error was 1.57 eV (47% of the mean size) in rev-vdW-DF2, 1.59 (47%) in r²SCAN+rVV10, 1.94 (57%) in optB88-vdW and 1.76 (52%) in RPBE. Every one was too far uphill in every method, so the methods' spread doesn't show this error. VASP repeated three of them in all but RPBE, and was a further 0.05 to 0.36 eV uphill (2% to 13% of the error). In rev-vdW-DF2, 93 differences between them of over 0.3 eV (5.1 on average) were 15% off, and 95% had the right sign. So rev-vdW-DF2 missed our pass mark (0.5 eV and 15%). For 3 that burn two precursors' ligands, the mean absolute error was 5.53 eV (8.9% of the mean size) in rev-vdW-DF2, 4.46 (7.1%) in r²SCAN+rVV10, 5.67 (9.1%) in optB88-vdW and 4.88 (7.8%) in RPBE. So rev-vdW-DF2 missed our pass mark (the same).", "Against 15 barriers of small molecules on Ru, Rh, Ir and NiAl, derived from measurements (three are those of functionals that match molecular beams, one of them RPBE), the mean absolute error was 0.41 eV (46% of the mean size) in rev-vdW-DF2, 0.50 (55%) in r²SCAN+rVV10, 0.35 (39%) in optB88-vdW and 0.16 (18%) in RPBE. On average rev-vdW-DF2 put the 7 from the gas 0.56 eV (77%) too low, the 5 splittings on the surface 0.29 eV (31%) too low and the 3 recombinations 0.28 eV (22%) too high. In rev-vdW-DF2, 29 differences between them of over 0.2 eV (0.87 on average) were 58% off, and 86% had the right sign. So rev-vdW-DF2 missed our pass mark (0.2 eV and 25%, with differences under 50% off and 85% right in sign). RPBE met it. Trends between faces are barely tested. No measured case had a halogen, a precursor or a large ligand, or was on Mo or a silicide.", "Against 9 binding energies of H, O and small molecules on Ru, Rh and Ir, derived from measurements, the mean absolute error was 0.33 eV (29% of the mean size) in rev-vdW-DF2, 0.49 (43%) in r²SCAN+rVV10, 0.33 (29%) in optB88-vdW and 0.29 (25%) in RPBE. In rev-vdW-DF2, all of them were too strong. RPBE's error is mostly that of NH₃ and two alkanes, which it binds too weakly or not at all. In rev-vdW-DF2, 7 differences between them of over 0.2 eV (0.61 on average) were 25% off, and 100% had the right sign. So rev-vdW-DF2 missed our pass mark (0.2 eV and 25%, with differences under 50% off and 85% right in sign). Trends between faces are barely tested. No measured case had a halogen, a precursor or a large ligand, or was on Mo or a compound."], "this_network": {"fragments": 49, "steps": {"with a saddle": 70, "with no saddle on their lowest proposed path": 3, "with an estimated top": 6, "dropped, since a fragment of theirs falls apart by itself": 2}, "layers": 11}, "how_steps_are_given": "Each functional's list is the reaction energy and the barrier (electronic, in eV), and log10 of the rate constant per second at 200, 300 and 400 °C. All are for the bare face, and count from reactants that lie apart, so crowding changes them. A rate is the constant times each reactant's coverage, and a landing's is for one site at its dose's pressure. The bonds and the prefactor are rev-vdW-DF2's, and the prefactor goes with the electronic barrier at 300 °C. The lists of fastest steps rank only scissions, chosen transfers and desorption, and not additions or most other reverse steps, which may be faster.", "cycle": {"simulation": "rev-vdW-DF2's at 400 °C", "outcome": "no growth of Mo, with solid C favoured", "route": "A closed route for one unit of film, which doesn't run at any useful rate. It's pieced together from the commonest steps in any of that simulation's cycles, with a preference for taking up a co-reactant and for ordinary by-products.", "net": {"reaction": "MoBr4(g) + CH3OH(g) → Mo(s) + CO(g) + 4 HBr(g)", "electronic energy, and free energy at 200, 300 and 400 °C with each gas at 1 bar, in eV": {"rev-vdW-DF2": [2.4, 0.13, -0.25, -0.62], "r²SCAN+rVV10": [3.02, 0.75, 0.37, 0.0], "optB88-vdW": [2.65, 0.38, 0.0, -0.37], "RPBE": [2.47, 0.2, -0.17, -0.54]}, "agreement": "The functionals disagree on the sign at 300 °C, where they differ by up to 0.62 eV, or 314% of its mean size.", "by_other_methods": {"about": "Enthalpy at 298 K, partly from measurement. The gases and the solid's free atoms are in each method, in Gaussians, with rev-vdW-DF2's vibrations. The atoms condense by their elements' measured enthalpies of sublimation (CRC Handbook, 2000), and a compound forms from its elements in rev-vdW-DF2. It has no spin–orbit coupling, whose lowering of a heavy atom would put deposition further downhill. No rate or simulation uses it. Against the tabulated enthalpies of 12 reductions of gaseous halides and oxides by H₂, the mean absolute error was 0.46 eV (20% of the mean size) in ωB97M-V, 0.55 (23%) in ωB97M(2) and 0.35 (15%) in CCSD(T). So ωB97M-V missed our pass mark (0.5 eV and 15%). On the 26 reactions by which the slabs' methods were checked, the mean absolute error was 0.72 eV (21% of the mean size) in ωB97M-V, 0.85 (25%) in ωB97M(2) and 0.32 (9.4%) in CCSD(T). On the 3 that burn ligands, the mean absolute error was 1.68 eV (2.7% of the mean size) in ωB97M-V, 1.68 (2.7%) in ωB97M(2) and 0.32 (2.1%) in CCSD(T) (on the 1 that gave a value). No scored case had Rh or Ir.", "enthalpy_at_25_°C_eV": {"CCSD(T)": 0.78, "ωB97M-V": 0.7, "ωB97M(2)": 1.13}}}, "doses": [{"dose": "MoBr4", "sum": "MoBr4(g) → Mo(s) + 4 Br*", "steps": [{"step": "MoBr4(g) → MoBr4*", "rev-vdW-DF2": [-6.38, 0.0, 3.6, 3.6, 3.5], "r²SCAN+rVV10": [-6.63, 0.0, 3.6, 3.6, 3.5], "optB88-vdW": [-6.23, 0.0, 3.6, 3.6, 3.5], "RPBE": [-4.08, 0.0, 3.6, 3.6, 3.5]}, {"step": "MoBr4* → MoBr2* + 2 Br*, with no saddle by assumption", "note": "Many starts of MoBr4* fell apart as they relaxed on the learned potential PET-MAD, so the simulation lets it split and rejoin with no saddle, beside any path that has one. DFT didn't test that.", "reaction_energy_eV": {"rev-vdW-DF2": -0.76, "r²SCAN+rVV10": -0.69, "optB88-vdW": -0.8, "RPBE": -1.07}}, {"step": "MoBr2* → MoBr* + Br*", "rev-vdW-DF2": [-0.09, 0.23, 10.0, 10.5, 10.8], "r²SCAN+rVV10": [-0.15, 0.16, 10.8, 11.1, 11.3], "optB88-vdW": [-0.06, 0.29, 9.4, 9.9, 10.3], "RPBE": [-0.02, 0.43, 7.9, 8.7, 9.3], "bonds_at_the_saddle": "Mo–Br 3.33 Å", "log10_prefactor": 12.5}, {"step": "MoBr* → Mo* + Br*", "note": "Its lowest proposed path had no saddle. Any further barrier is the height of a pose on that path over the lowest one.", "rev-vdW-DF2": [-0.31, 0.0, 13.0, 13.1, 13.1], "r²SCAN+rVV10": [-0.32, 0.0, 13.0, 13.1, 13.1], "optB88-vdW": [-0.29, 0.0, 13.0, 13.1, 13.1], "RPBE": [-0.22, 0.0, 12.9, 12.8, 12.7], "log10_prefactor": 13.1}, {"step": "Mo* → Mo(s)", "reaction_energy_eV": {"rev-vdW-DF2": -1.12, "r²SCAN+rVV10": -1.18, "optB88-vdW": -1.03, "RPBE": -0.99}}]}, {"dose": "CH3OH", "sum": "CH3OH(g) + 4 Br* → CO(g) + 4 HBr(g)", "steps": [{"step": "CH3OH(g) → CH3OH*", "rev-vdW-DF2": [-0.84, 0.0, 5.2, 5.1, 5.1], "r²SCAN+rVV10": [-0.96, 0.0, 5.2, 5.1, 5.1], "optB88-vdW": [-0.87, 0.0, 5.2, 5.1, 5.1], "RPBE": [-0.27, 0.0, 4.4, 4.1, 4.0]}, {"step": "CH3OH* → CH3O* + H*", "rev-vdW-DF2": [-1.57, 0.25, 11.6, 11.7, 11.9], "r²SCAN+rVV10": [-1.69, 0.25, 11.5, 11.7, 11.8], "optB88-vdW": [-1.58, 0.28, 11.2, 11.4, 11.6], "RPBE": [-1.29, 0.41, 9.8, 10.3, 10.6], "bonds_at_the_saddle": "O–H 1.18 Å", "log10_prefactor": 13.9}, {"step": "CH3O* → HCHO* + H*", "rev-vdW-DF2": [-0.23, 0.88, 5.1, 6.4, 7.4], "r²SCAN+rVV10": [-0.32, 0.88, 5.0, 6.3, 7.3], "optB88-vdW": [-0.11, 0.96, 4.1, 5.7, 6.7], "RPBE": [-0.08, 0.97, 4.0, 5.6, 6.6], "bonds_at_the_saddle": "C–H 1.55 Å", "log10_prefactor": 14.1}, {"step": "HCHO* → HCO* + H*", "rev-vdW-DF2": [-0.46, 0.41, 9.9, 10.5, 10.9], "r²SCAN+rVV10": [-0.49, 0.43, 9.7, 10.3, 10.8], "optB88-vdW": [-0.44, 0.43, 9.6, 10.3, 10.7], "RPBE": [-0.42, 0.42, 9.8, 10.4, 10.8], "bonds_at_the_saddle": "C–H 1.62 Å", "log10_prefactor": 14.1}, {"step": "HCO* → CO* + H*", "rev-vdW-DF2": [-0.12, 0.67, 7.5, 8.6, 9.4], "r²SCAN+rVV10": [-0.16, 0.69, 7.3, 8.4, 9.2], "optB88-vdW": [-0.1, 0.7, 7.2, 8.3, 9.2], "RPBE": [-0.27, 0.53, 9.0, 9.8, 10.4], "bonds_at_the_saddle": "C–H 1.42 Å", "log10_prefactor": 14.5}, {"step": "CO* → CO(g)", "rev-vdW-DF2": [1.97, 1.97, -4.7, -1.1, 1.4], "r²SCAN+rVV10": [2.17, 2.17, -6.7, -2.8, -0.1], "optB88-vdW": [1.91, 1.91, -4.0, -0.5, 1.8], "RPBE": [1.45, 1.45, 0.9, 3.5, 5.3], "log10_prefactor": 16.2}, {"step": "Br* + H* → HBr*", "times": "4", "rev-vdW-DF2": [2.56, 2.64, -13.7, -8.8, -5.3], "r²SCAN+rVV10": [2.78, 2.86, -16.1, -10.8, -7.0], "optB88-vdW": [2.56, 2.62, -13.5, -8.6, -5.2], "RPBE": [2.48, 2.48, -12.5, -7.8, -4.5], "bonds_at_the_saddle": "Br–H 1.47 Å", "log10_prefactor": 14.4}, {"step": "HBr* → HBr(g)", "times": "4", "rev-vdW-DF2": [0.52, 0.52, 9.7, 10.5, 11.1], "r²SCAN+rVV10": [0.58, 0.58, 9.0, 9.9, 10.6], "optB88-vdW": [0.5, 0.5, 9.8, 10.6, 11.2], "RPBE": [-0.05, 0.0, 13.0, 13.1, 13.1], "log10_prefactor": 15.1}]}]}, "competing_reactions": {"fastest_steps_of_each_reactant_and_ligand": {"MoBr4*": [{"step": "MoBr4* → MoBr2* + 2 Br*, with no saddle by assumption", "values": "as above"}, {"step": "MoBr4* → MoBr* + 3 Br*", "note": "Its top isn't a converged saddle, but is held where a learned potential's was. In DFT further bonds parted beyond its top. No minimum was found for MoBr3*, whose pieces stand for it.", "rev-vdW-DF2": [-0.85, 0.0, 12.1, 12.1, 12.1], "r²SCAN+rVV10": [-0.84, 0.0, 12.2, 12.1, 12.1], "optB88-vdW": [-0.86, 0.0, 12.1, 12.1, 12.1], "RPBE": [-1.09, 0.0, 12.1, 12.1, 12.1], "log10_prefactor": 12.1}, {"step": "MoBr4* → MoBr4(g)", "rev-vdW-DF2": [6.38, 6.38, -49.0, -37.4, -29.2], "r²SCAN+rVV10": [6.63, 6.63, -51.6, -39.5, -31.0], "optB88-vdW": [6.23, 6.23, -47.4, -36.1, -28.1], "RPBE": [4.08, 4.08, -24.5, -17.1, -12.0], "log10_prefactor": 18.7}], "CH3OH*": [{"step": "CH3OH* → CH3O* + H*", "values": "as above"}, {"step": "CH3OH* → CH3OH(g)", "rev-vdW-DF2": [0.84, 0.84, 7.7, 9.1, 10.0], "r²SCAN+rVV10": [0.96, 0.96, 6.4, 8.0, 9.1], "optB88-vdW": [0.87, 0.87, 7.4, 8.8, 9.8], "RPBE": [0.27, 0.27, 13.0, 13.1, 13.1], "log10_prefactor": 16.5}, {"step": "CH3OH* → CH2OH* + H*", "rev-vdW-DF2": [-0.56, 0.69, 6.2, 7.2, 7.9], "r²SCAN+rVV10": [-0.66, 0.72, 6.0, 7.0, 7.7], "optB88-vdW": [-0.47, 0.78, 5.3, 6.4, 7.3], "RPBE": [-0.26, 0.91, 3.9, 5.3, 6.3], "bonds_at_the_saddle": "C–H 1.48 Å", "log10_prefactor": 13.3}]}, "the_precursor_alone": {"about": "One dose and purge of the precursor on the clean face at 400 °C, in rev-vdW-DF2's simulation.", "gases_given_off_less_taken_up_per_nm2": {"MoBr4(g)": -1.8, "Br2(g)": 0.088}, "left_on_each_nm2": {"Br*": 7.2}, "one_of_its_routes": "MoBr4(g) → Mo(s) + 4 Br*", "steps": [{"step": "MoBr4(g) → MoBr4*", "values": "as above"}, {"step": "MoBr4* → MoBr2* + 2 Br*, with no saddle by assumption", "values": "as above"}, {"step": "MoBr2* → MoBr* + Br*", "values": "as above"}, {"step": "MoBr* → Mo* + Br*", "values": "as above"}, {"step": "Mo* → Mo(s)", "values": "as above"}]}, "by_thermodynamics": {"about": "Each reactant's most favourable overall reaction by itself or with the film, whatever its rate, among the calculated solids and this network's gases, by rev-vdW-DF2's free energy at 300 °C.", "MoBr4": {"reaction": "Mo(s) + MoBr4(g) → 2 MoBr2(s)", "electronic energy, and free energy at 200, 300 and 400 °C with each gas at 1 bar, in eV": {"rev-vdW-DF2": [-2.62, -1.41, -1.17, -0.94], "r²SCAN+rVV10": [-2.61, -1.39, -1.16, -0.92], "optB88-vdW": [-2.76, -1.55, -1.31, -1.08], "RPBE": [-1.09, 0.12, 0.36, 0.59]}, "agreement": "The functionals disagree on the sign at 300 °C, where they differ by up to 1.67 eV, or 167% of its mean size."}, "CH3OH": {"reaction": "5/2 Mo(s) + CH3OH(g) → Mo2C(s) + 1/2 MoO2(s) + 2 H2(g)", "electronic energy, and free energy at 200, 300 and 400 °C with each gas at 1 bar, in eV": {"rev-vdW-DF2": [-1.41, -2.13, -2.19, -2.26], "r²SCAN+rVV10": [-1.32, -2.03, -2.09, -2.16], "optB88-vdW": [-1.53, -2.25, -2.31, -2.38], "RPBE": [-0.63, -1.35, -1.41, -1.48]}, "agreement": "The functionals agree on the sign at 300 °C, where they differ by up to 0.90 eV, or 45% of its mean size."}}, "decomposition_in_the_gas": {"method": "Single points in Gaussian bases in our DFT code, on PBE0-D3(BJ) structures, for the single steps that a search with the learned potential OrbMol-v2 found likeliest. Saddles have transition-state theory's rates, and bonds that break without one a ceiling, from rejoining at every collision. The rates are for 10 Pa of the vapour in 100 Pa of N2, and are forward ones alone, so less is lost where the products rejoin. Surfaces, chains and routes of several steps aren't counted, and can be far faster. Against 5 measured rates of silanes' and aluminium alkyls' eliminations at high pressure, the rates were off by a mean factor of 18.1 in ωB97M-V, 19.8 in PBE0-D3(BJ) and 86.0 in r²SCAN-D4. As free-energy barriers, in ωB97M-V, 8 differences between them of over 0.2 eV (0.68 on average) were 29% off, and 100% had the right sign. So ωB97M-V missed our pass mark (tenfold, with differences under 50% off and 85% right in sign). No transition metal's rate was checked, nor the slowing at low pressure. These rates aren't in the simulation.", "MoBr4": {"fastest_at_400_°C": "MoBr4 → MoBr3 + Br", "log10 of a ceiling on the calculated channels' forward rate per second at 200, 300 and 400 °C": {"ωB97M-V": [-12.1, -7.7, -4.7], "PBE0-D3(BJ)": [-14.4, -9.6, -6.3], "r²SCAN-D4": [-16.7, -11.4, -7.8], "ωB97M(2)": [-14.8, -9.8, -6.5], "CCSD(T)": [-13.7, -9.0, -5.8]}}, "CH3OH": {"fastest_at_400_°C": "CH3OH → CH3 + OH", "log10 of a ceiling on the calculated channels' forward rate per second at 200, 300 and 400 °C": {"ωB97M-V": [-27.2, -20.1, -15.0], "PBE0-D3(BJ)": [-26.3, -19.3, -14.4], "r²SCAN-D4": [-24.5, -17.9, -13.2], "ωB97M(2)": [-27.5, -20.3, -15.2], "CCSD(T)": [-26.8, -19.7, -14.8]}}}}, "simulated_growth": {"about": "Simulated every 25 °C. Growth is the metal's atoms a nm² in the last cycle, and counts from 0.15. It's unlimited, as in chemical vapour deposition, if it's over 30 or if a dose of the precursor by itself still deposits over a quarter as much after 200 to 1,900 s of it, on the shared steps, which lack any traps or routes that this cycle's add. That deposit may then still be changing, by tenfold or more. What one reactant deposits otherwise is named at about that share, and etching is a net loss of the metal. Such rates assume an endless supply of gas. Self-limited growth needn't be saturated, since the cycle may clear the residues that stop a reactant by itself. A window is where growth is self-limited, the metal's share of the deposit is within 9 at.% of the film's, the precursor doesn't go on depositing with its residues, and no foreign solid is named. One is named only if it's favoured at the end of every dose (in unlimited growth, of the precursor's), among the elements and the incomplete set of compounds, nearly all binary, that were calculated. The face also has to hold over one atom a nm² of each of its foreign elements, even if only in whole ligands, so a solid may be favoured within a window too. Of several, the one that gains most for each of its atoms is named, though another may be more stable. All four functionals put every checked deposition from a halide, a carbonyl or RuO4 too far uphill, by about half of its enthalpy's mean size, so a lack of growth, or etching, may be false even where they agree.", "doubt": "Up to 400 °C the film is etched as MoBr3 in only some functionals (375 to 400 °C in RPBE), so that may be their error. At 375 °C that gas's vapour pressure is about 1e-4 Pa in rev-vdW-DF2, 1e-6 Pa in r²SCAN+rVV10, 1e-5 Pa in optB88-vdW and 1e7 Pa in RPBE.", "rev-vdW-DF2": {"outcomes": {"50 to 125 °C": "no growth of Mo, with solid MoBr2 favoured", "150 to 375 °C": "no growth of Mo", "400 to 425 °C": "no growth of Mo, with solid C favoured", "450 to 650 °C": "unlimited growth, with solid C favoured"}, "°C": [100, 150, 200, 250, 300, 350, 400], "Mo in a cycle": [0, 0, 0, 0, 0, 0.019, 0.047], "Mo from the precursor alone": [0, 0, 0, 0, 0, 0.02, 0.054], "still_changing_in_the_last_cycle": "475 to 575 °C", "at_400_°C_where_the_cycles_give_no_growth": {"left_on_each_nm2": {"Br*": 6.6, "C2*": 0.43, "C*": 0.22}, "most_limiting_step": "2 Br* → Br2(g), in the dose and purge of MoBr4. Its barrier on the bare face is 5.62 eV. Made ten times faster both ways, it raises the growth a few cycles later from 0.047 to 0.18, the most of 15 tried that pile up no residue. Over the last 20 of 200 more cycles the mean growth is 0.16 with that haste, and 0.04 without."}}, "r²SCAN+rVV10": {"outcomes": {"50 to 150 °C": "no growth of Mo, with solid MoBr2 favoured", "175 to 450 °C": "no growth of Mo", "475 to 600 °C": "no growth of Mo, with solid C favoured", "625 to 650 °C": "unlimited growth, with solid C favoured"}, "°C": [100, 150, 200, 250, 300, 350, 400], "Mo in a cycle": [0, 0, 0, 0, 0, 0, 0], "Mo from the precursor alone": [0, 0, 0, 0, 0, 0, 0], "still_changing_in_the_last_cycle": "500 and 550 to 650 °C", "at_400_°C_where_the_cycles_give_no_growth": {"left_on_each_nm2": {"Br*": 7.2, "C2*": 0.098}, "most_limiting_step": "Br* → Br(g), in the dose and purge of CH3OH. Its barrier on the bare face is 4.24 eV. Made ten times faster both ways, it raises the growth a few cycles later from 0.00017 to 0.00042, the most of 23 tried that pile up no residue. Over the last 20 of 200 more cycles the mean growth is 0.00055 with that haste, and 0.00017 without."}}, "optB88-vdW": {"outcomes": {"50 to 150 °C": "no growth of Mo, with solid MoBr2 favoured", "175 to 375 °C": "no growth of Mo", "400 to 475 °C": "no growth of Mo, with solid C favoured", "500 to 650 °C": "unlimited growth, with solid C favoured"}, "°C": [100, 150, 200, 250, 300, 350, 400], "Mo in a cycle": [0, 0, 0, 0, 0, 0.0072, 0.014], "Mo from the precursor alone": [0, 0, 0, 0, 0, 0.0088, 0.022], "still_changing_in_the_last_cycle": "450 to 575 °C", "at_400_°C_where_the_cycles_give_no_growth": {"left_on_each_nm2": {"Br*": 6.1, "C2*": 0.83, "C*": 0.37}, "most_limiting_step": "2 Br* → Br2(g), in the dose and purge of MoBr4. Its barrier on the bare face is 5.60 eV. Made ten times faster both ways, it raises the growth a few cycles later from 0.014 to 0.079, the most of 18 tried that pile up no residue. Over the last 20 of 200 more cycles the mean growth is 0.06 with that haste, and 0.01 without."}}, "RPBE": {"outcomes": {"50 to 350 °C": "no growth of Mo", "375 to 475 °C": "etching", "500 to 650 °C": "etching, with solid Mo2C favoured"}, "°C": [100, 150, 200, 250, 300, 350, 400], "Mo in a cycle": [0, 0, 0, 0, 0, -0.1, -1.0], "Mo from the precursor alone": [0, 0, 0, 0, 0, -0.1, -1.0], "at_350_°C_where_the_cycles_give_no_growth": {"left_on_each_nm2": {"Br*": 7.1}}}, "rev-vdW-DF2, if every adsorbate crowds every other": {"50 to 125 °C": "no growth of Mo, with solid MoBr2 favoured", "150 to 425 °C": "no growth of Mo", "450 °C": "unlimited growth", "475 to 650 °C": "unlimited growth, with solid C favoured"}, "rev-vdW-DF2, if a metal atom can join or leave the film with one halogen, as at a kink": {"50 to 125 °C": "no growth of Mo, with solid MoBr2 favoured", "150 to 375 °C": "no growth of Mo", "400 to 425 °C": "no growth of Mo, with solid C favoured", "450 to 650 °C": "unlimited growth, with solid C favoured"}}, "one_simulated_cycle": {"about": "Cycle 100 of rev-vdW-DF2's simulation at 400 °C, on each nm². Only the largest amounts are given.", "doses": [{"dose": "MoBr4", "gases_given_off_less_taken_up": {"Br2(g)": 0.1, "MoBr4(g)": -0.061, "MoOBr3(g)": 0.01}, "left_after_its_purge": {"Br*": 6.6, "C2*": 0.42, "C*": 0.22}}, {"dose": "CH3OH", "gases_given_off_less_taken_up": {"H2(g)": 13, "CH3OH(g)": -6.8, "CO(g)": 6.2, "HCHO(g)": 0.64}, "left_after_its_purge": {"Br*": 6.6, "C2*": 0.43, "C*": 0.22}}], "atoms_still_piling_up_in_each_cycle": {"C": 0.01}}, "simulated_window_up_to_400_°C": {"rev-vdW-DF2": "none", "r²SCAN+rVV10": "none", "optB88-vdW": "none", "RPBE": "none", "agreement": "No functional has one.", "rev-vdW-DF2, if every adsorbate crowds every other": "none", "rev-vdW-DF2, if a metal atom can join or leave the film with one halogen, as at a kink": "none"}}